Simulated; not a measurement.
{"formula": "La3AlO6", "space_group": "Cmc2_1", "property": "point defect", "of": {"defect": "Fe on Al's site"}, "method": {"name": "r²SCAN supercell at one k-point, searched from several starting structures in PBEsol, relaxed in VASP, given its energies by single points in our DFT code, corrected for its size, and set against HSE06's band edges", "program": "VASP 6.6.1 for the supercells' structures, with our DFT code for their energies, our DFT code for the band edges and the permittivity, and pydefect 0.10.1 for the correction", "known_error": "Twenty-nine levels of Ti to Cu, nearly all in tetrahedral semiconductors, were 0.2 eV from measured ones on average, but both in gaps of over 3.5 eV were 0.8 too high; formation energies were 0.5 eV off for Schottky and Frenkel pairs, nearly all in halides, and a like calculation of neutral oxygen vacancies was 0.8 eV off. All those tests but the oxygen vacancies' had VASP's energies for the supercells, and not our DFT code's. The cells weren't relaxed again in our DFT code, which would usually change the energies only slightly. A capture's relaxation and emission peak are more sensitive to that."}, "notes": ["Charges from +3 to −3 were calculated, in a supercell of 80 atoms whose images lie 10.9 Å apart. There, at one mean-value k-point, away from Γ, VASP relaxed 38 defect structures with PBEsol, and then, with r²SCAN, the best at each charge that the defect held. A relaxation stops, often at its first step in the second functional, once it is predicted to gain under 4 meV more in the first or 8 meV in the second, and that gain is counted. One that runs out of steps may have up to 50 meV left. The size correction (after Kumagai and Oba) uses a static permittivity of 16.1 to 18.8 by axis.", "The remaining notes are on the crystal's structure and ground state.", "The gap in r²SCAN is typically 20 to 30% too narrow, by our tests."], "caution": "Some of these results are doubtful; see the notes after them.", "values": {"host_band_gap_eV": 5.8, "stable_charges": [3, 2, 1, 0, -1, -2, -3], "further_charges_may_be_stable": true, "transition_levels": [{"charges": "+3/+2", "above_valence_band_eV": 0.58, "below_conduction_band_eV": 5.22}, {"charges": "+2/+1", "above_valence_band_eV": 1.21, "below_conduction_band_eV": 4.59}, {"charges": "+1/0", "above_valence_band_eV": 1.5, "below_conduction_band_eV": 4.3}, {"charges": "0/-1", "above_valence_band_eV": 4.01, "below_conduction_band_eV": 1.79}, {"charges": "-1/-2", "above_valence_band_eV": 4.7, "below_conduction_band_eV": 1.1}, {"charges": "-2/-3", "above_valence_band_eV": 5.69, "below_conduction_band_eV": 0.11}], "formation_energy_with_fermi_level_at_valence_band_top_eV": {"+3": -3.48, "+2": -2.9, "+1": -1.69, "0": -0.19, "-1": 3.81, "-2": 8.52, "-3": 14.2}, "formation_energy_with_fermi_level_in_mid_gap_eV": -0.19, "growth_for_these_energies": {"favours_the_defect": "most", "chemical_potentials_from_elements_at_0_K_eV": {"Fe": -3.09, "Al": -7.23}, "in_equilibrium_with": ["the phases into which the crystal would decompose, in its place", "solid LaAlO₃ from the Materials Project", "solid LaFeO₃ from the Materials Project"]}, "unpaired_electrons": {"+3": 2, "+2": 3, "+1": 4, "0": 5, "-1": 4, "-2": 3, "-3": 2}, "capture_of_a_carrier": {"charge_before": -1, "captures": "hole", "zero_phonon_line_eV": 4.01, "relaxation_energy_eV": 1.23, "mean_phonon_energy_meV": 54, "huang_rhys_factor": 22.8, "classical_barrier_to_nonradiative_capture_eV": 1.57, "emission_peak_if_radiative_eV": 2.78, "emission_width_at_300_K_eV": 0.69}}, "structure": {"cell": {"a": 9.367, "b": 11.782, "c": 5.637}, "sites": [["La", "4a", 0, 0.1062, 0], ["La", "8b", 0.1929, 0.3924, 0.0357], ["Al", "4a", 0, 0.307, 0.5763], ["O", "4a", 0, 0.2875, 0.2642], ["O", "4a", 0, 0.4487, 0.6876], ["O", "8b", 0.147, 0.2418, 0.726], ["O", "8b", 0.159, 0.0107, 0.2715]], "relaxed_in": "r²SCAN", "starting_structure": "a calculated one from the Materials Project"}, "ground_state": {"method": "r²SCAN", "program": "our DFT code", "energy_above_hull_meV_per_atom": 23, "magnetic_order": "none"}, "notes_on_the_results": {"notes": ["Its formation energy is below zero at every Fermi level, so either the crystal takes up this defect in bulk, or a competing phase that would limit it isn't listed.", "Aligned by the mean electrostatic potential, HSE06's valence-band top lies 0.68 eV below r²SCAN's, and its conduction-band bottom 0.38 eV above r²SCAN's, whose gap is 4.73 eV with the supercell's settings. Unless it is said below, a deep level stays put while those edges move, so its depth changes by that edge's shift.", "The formation energies and levels are from single points in our DFT code with r²SCAN, at the same k-point, on the structures that VASP relaxed: the perfect cell's and the defect's at charges of +3, +2, +1, 0, −1, −2 and −3. The elements' energies are our DFT code's too, as the chemical potentials are. The structures, the spins, the orbitals that decide which states count and the relaxation that follows a capture are VASP's. So are r²SCAN's own gap and band edges above, and the energy by which the perfect crystal traps a carrier, which therefore compares only roughly with the energies here.", "At a charge of −1, with four unpaired electrons and 91% of the atoms' spin on one Fe, it has 4 O at 1.89 to 2.10 Å, where Al had 4 O at 1.78 Å. At a charge of −2, with three unpaired electrons and 91% of the atoms' spin on one Fe, it has 3 O at 1.88 to 2.13 Å, where Al had 4 O at 1.78 Å (of which 1 O is now 2.75 Å away), and lies 0.6 Å off the site. At a charge of 0, with five unpaired electrons and 83% of the atoms' spin on one Fe, it has 4 O at 1.89 Å, where Al had 4 O at 1.78 Å. At a charge of +1, with four unpaired electrons and 83% of the atoms' spin on one Fe, it has 4 O at 1.76 to 1.82 Å, where Al had 4 O at 1.78 Å. At a charge of −3, with two unpaired electrons and 86% of the atoms' spin on one Fe, it has 3 O at 1.80 to 2.09 Å, where Al had 4 O at 1.78 Å (of which 1 O is now 2.83 Å away), and lies 0.6 Å off the site.", "These energies put the crystal 23 meV per atom above its competing phases of other formulas, which is within the functional's error, so it is taken as level with them, which narrows the chemical potentials' range or fixes them.", "At a charge of −1 the defect can capture a hole from the valence-band top, which frees 4.01 eV. The atoms then move, by 2.7 amu^½ Å in mass-weighted distance, and give 1.23 eV to phonons, so the emission peaks at 2.78 eV. Of that relaxation, 0.36 eV is the correction for the cell's size, mostly for the ions' polarisation beyond it. The motion and its forces are only those within the cell. By the forces that set off that motion, the phonons' mean energy is 54 meV, and so the Huang–Rhys factor is 23. That makes the band 0.61 eV wide at half its height in the cold, and 0.69 eV at 300 K. The two states' parabolas cross 1.6 eV up, which is the classical barrier to capture without light. Any error in HSE06's gap passes into these energies. Stiff modes rule the phonons' mean energy, so the Huang–Rhys factor is a lower bound. This isn't the light of a transition within Fe's own d or f shells, which wasn't calculated. The hole is taken from its band's edge, though by this method it first traps itself in this crystal, by at least 0.56 eV, which would lower the zero-phonon line by as much. In our tests in GaN, this method's emission peaks were 0.15 to 0.9 eV too low.", "Where Fe has a partly filled d or f shell, its levels are less sure, since r²SCAN misplaces such a shell. Much of the conduction-band bottom lies on La, whose 4f levels r²SCAN misplaces, so the defect's levels are less sure than usual. That near the conduction-band bottom, and at so high a charge, (−2/−3) may not lie in the gap at all, given the error of the correction for the cell's size.", "O₂ is taken as no richer than at 1000 K and 1 bar, and all else is at 0 K. With the Fermi level less than 1.69 eV above the valence-band top, or less than 1.98 eV below the conduction-band bottom, its energy is below zero, so it would form until it had pushed the Fermi level back.", "The level (+3/+2) lies inside r²SCAN's own valence band, and would leave the gap if it moved with that edge to HSE06's. The level (−2/−3) lies inside r²SCAN's own conduction band, and would leave the gap if it moved with that edge to HSE06's. By this method, the last hole at a charge of +3 is bound hardly more deeply, if at all, than one that traps itself in the perfect crystal, which gains at least 0.56 eV with its self-interaction avoided. So it may belong or pass to the host, and that charge may not be stable. Its structure at a charge of +3 and +2 isn't described here, and may differ by bonds that are broken or made. No charge more positive than +3 was calculated, though it may reach one, so a level may be missing, and the formation energy too high. Only the nearest neighbours are listed, so longer bonds may be left out. HSE06 often makes so wide a gap too narrow, by a few tenths of an eV or, in the widest, by over 2 eV, so levels may lie further from one edge or both than is given, and one just inside the true gap may be missed. The edges' error also passes into the formation energies of charged states, and of those with a shallow or localised carrier."]}, "run_times": {"this_property": ["Our DFT code, r²SCAN single point, 9 runs: from 15 s (20 atoms, 32 k-points) to 1.9 min (80 atoms, 1 k-point, spin-polarised, charged cell) on 4 vCPUs, summing to 12 min.", "Our DFT code, HSE06 single point (20 atoms, 16 k-points): 80 s on 16 vCPUs (AMD EPYC).", "Our DFT code, r²SCAN single point with band energies (20 atoms, 54 k-points, bands at 4 k-points): 22 s on 4 vCPUs (AMD EPYC).", "Our DFT code, r²SCAN DFPT Γ-point phonons, permittivity and Born charges with their ground state (20 atoms, 32 k-points, further k-points of its own for the field's response): 48 s on 16 vCPUs (AMD EPYC).", "pydefect, finite-size charge corrections, 41 runs: 2 to 3 s each on 4 vCPUs (AMD EPYC), summing to 1.7 min.", "Its runs, timed or not, include those on the perfect crystal, and any on an element, but not those behind its hull of competing phases."]}}